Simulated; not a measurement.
{"material": "amorphous Ga₂O₃ on In₂AsP", "family": "amorphous insulators on silicon, germanium and other cubic channels", "design": {"channel": "In2AsP", "host": "Ga", "guest": null, "share": 0.3, "nitrogen": 0}, "what": "one periodic stack of amorphous Ga₂O₃ and In₂AsP(001), with two interfaces", "formula": "Ga70In48As20O117P20", "method": "A stack is periodic, with two abrupt interfaces on In₂AsP(001), and has no native oxide, interlayer, hydrogen or fixed charge. Both of the channel's faces end in In. The insulator has just enough extra anions to take the electrons of the faces' cut bonds. The channel is an unstrained, ordered cell of eight atoms, and not a random alloy. The insulator was melted and quenched between the faces by the learned potential PET-MAD, with every mass set to 25 u, under restraints that keep the channel whole, its back bonds free of anions, the anions apart and the film unpolarised. Then r²SCAN relaxed it for up to about eight steps at one k-point, with the channel's inner planes held, and lined up the two sides by the potentials at their atoms. The insulator's edges are medians over 6 cells of the glass alone, which PET-MAD quenched and r²SCAN relaxed. They are from PBE0 with 1/ε∞ of exact exchange, in one snapshot of PET-MAD's zero-point and 300 K vibrations. The channel's edges are HSE06's at r²SCAN's lattice, with the valence edge raised as spin–orbit coupling raises r²SCAN's. The code is our DFT code, but for the channel's lattice and spin–orbit shift and the glass's ε∞, which are VASP's.", "check_against_measurements": {"summary": "This method failed its check, against internal photoemission from one group on 12 channels and photoemission from seven groups on silicon. Between channels, a change in the insulator's conduction edge over the channel's valence edge was 0.68 eV off (root mean square), where 0.5 was allowed and predicting no change gives 0.70. A change of insulator was 0.69 eV off for electrons, against 0.64, and 0.87 for holes, against 0.92. Without silica, both were about twice as far off as predicting no change. Against internal photoemission, the conduction edges of insulators other than silica lay 0.5 eV too low on silicon, on average, and 0.5 eV too high on germanium. Barriers for holes were 0.7 eV too high on average, and Al₂O₃'s and HfO₂'s on silicon 0.9 to 2.3 eV too high. Nine of the alloy channels weren't compared, SiGe among them. The channel's gap, which the barrier for electrons subtracts, is unchecked, as are the density, the permittivity and the bonds.", "properties": {}}, "caveats": ["The potential feels no long-range field, and it sets where the ions near the interface end up, and so the interface's dipole. Melting eight pairs again in r²SCAN moved their mean barriers by up to 0.7 eV, and the standard errors leave that out.", "A stack has a gap if r²SCAN gives it over 0.3 eV at its one k-point. The others are averaged in, and the mean is unsound if they are the majority.", "By our own rule, a cell is partly crystallised if its cations' strongest Bragg peak is over half a perfect crystal's. Glassy ones have 0.15 to 0.4 of it, and some lie between.", "The hybrid's gaps of these glasses can miss those of real films by about 2 eV either way. Silica's is 9.9 eV against a measured 8.9 (Afanas'ev and Stesmans, 2000)."], "this_stack": {"electron_barrier_ev": 0.501, "hole_barrier_ev": 3.442, "r2scan_gap_at_one_k_point_ev": 1.016}, "mean_of_all_stacks": {"electron_barrier_ev": 0.741, "hole_barrier_ev": 3.202, "percent_with_a_gap": 100.0}, "partly_crystallised": false, "strongest_bragg_peak_of_the_cations": 0.203, "mean_atom_of_the_channel_faces": {"bonds_to_insulator_anions": 2.625, "bonds_to_insulator_cations": 0.312, "bonds_along_the_face": 0.0, "share_with_under_four_bonds": 0.0}, "largest_force_left_ev_angstrom": 0.053, "quench_ps": 14.7, "structure_from_learned_potential": {"lattice_angstrom": [[12.012, 0.0, 0.0], [0.0, 12.012, 0.0], [0.0, 0.0, 33.61]], "sites_fractional": [["In", 0.0091, 0.994, 0.4463], ["In", 0.254, 0.2054, 0.4643], ["In", 0.0033, 0.4634, 0.4529], ["In", 0.2884, 0.7854, 0.4383], ["In", 0.5362, 0.9964, 0.432], ["In", 0.7445, 0.2528, 0.4417], ["In", 0.5177, 0.5051, 0.4528], ["In", 0.7623, 0.7606, 0.4588], ["P", 0.1415, 0.3616, 0.4076], ["As", 0.3801, 0.1293, 0.4054], ["P", 0.1332, 0.8799, 0.401], ["As", 0.3881, 0.622, 0.4023], ["P", 0.6202, 0.3802, 0.3993], ["As", 0.8846, 0.1286, 0.4005], ["P", 0.6516, 0.8604, 0.3948], ["As", 0.8907, 0.6281, 0.4111], ["In", 0.0127, 0.2578, 0.3586], ["In", 0.251, 0.0086, 0.3571], ["In", 0.0043, 0.7478, 0.3593], ["In", 0.2435, 0.4981, 0.3604], ["In", 0.5037, 0.254, 0.3567], ["In", 0.7553, 0.0072, 0.3558], ["In", 0.5097, 0.7505, 0.356], ["In", 0.7548, 0.5095, 0.3608], ["P", 0.125, 0.125, 0.3127], ["As", 0.375, 0.375, 0.3127], ["P", 0.125, 0.625, 0.3127], ["As", 0.375, 0.875, 0.3127], ["P", 0.625, 0.125, 0.3127], ["As", 0.875, 0.375, 0.3127], ["P", 0.625, 0.625, 0.3127], ["As", 0.875, 0.875, 0.3127], ["In", 0.004, 0.0, 0.268], ["In", 0.246, 0.25, 0.268], ["In", 0.004, 0.5, 0.268], ["In", 0.246, 0.75, 0.268], ["In", 0.504, 0.0, 0.268], ["In", 0.746, 0.25, 0.268], ["In", 0.504, 0.5, 0.268], ["In", 0.746, 0.75, 0.268], ["P", 0.125, 0.375, 0.2234], ["As", 0.375, 0.125, 0.2234], ["P", 0.125, 0.875, 0.2234], ["As", 0.375, 0.625, 0.2234], ["P", 0.625, 0.375, 0.2234], ["As", 0.875, 0.125, 0.2234], ["P", 0.625, 0.875, 0.2234], ["As", 0.875, 0.625, 0.2234], ["In", 0.004, 0.25, 0.1787], ["In", 0.246, 0.0, 0.1787], ["In", 0.004, 0.75, 0.1787], ["In", 0.246, 0.5, 0.1787], ["In", 0.504, 0.25, 0.1787], ["In", 0.746, 0.0, 0.1787], ["In", 0.504, 0.75, 0.1787], ["In", 0.746, 0.5, 0.1787], ["P", 0.125, 0.125, 0.134], ["As", 0.375, 0.375, 0.134], ["P", 0.125, 0.625, 0.134], ["As", 0.375, 0.875, 0.134], ["P", 0.625, 0.125, 0.134], ["As", 0.875, 0.375, 0.134], ["P", 0.625, 0.625, 0.134], ["As", 0.875, 0.875, 0.134], ["In", 0.0087, 0.9986, 0.0887], ["In", 0.2381, 0.2608, 0.0902], ["In", 0.0027, 0.5014, 0.0879], ["In", 0.2468, 0.7492, 0.0881], ["In", 0.5078, 0.9959, 0.0893], ["In", 0.7497, 0.2492, 0.0883], ["In", 0.5071, 0.4955, 0.0884], ["In", 0.7453, 0.7526, 0.0871], ["P", 0.1273, 0.384, 0.0402], ["As", 0.3807, 0.1387, 0.0529], ["P", 0.1392, 0.8859, 0.0445], ["As", 0.3718, 0.6168, 0.0418], ["P", 0.6263, 0.37, 0.0453], ["As", 0.8852, 0.1272, 0.0431], ["P", 0.6245, 0.8781, 0.039], ["As", 0.8801, 0.631, 0.043], ["In", 0.0212, 0.2438, 0.9967], ["In", 0.2729, 0.0243, 0.0004], ["In", 0.0084, 0.7676, 0.0016], ["In", 0.2303, 0.52, 0.9904], ["In", 0.5182, 0.2197, 0.999], ["In", 0.7602, 0.0039, 0.9968], ["In", 0.5122, 0.7289, 0.9984], ["In", 0.7454, 0.4979, 0.0028], ["O", 0.5255, 0.1551, 0.8157], ["Ga", 0.2427, 0.7667, 0.9409], ["Ga", 0.6437, 0.5017, 0.8484], ["Ga", 0.3701, 0.371, 0.5347], ["Ga", 0.7404, 0.4913, 0.4877], ["O", 0.249, 0.7144, 0.4926], ["O", 0.0449, 0.4917, 0.8004], ["Ga", 0.0755, 0.2326, 0.6895], ["Ga", 0.9898, 0.8325, 0.703], ["Ga", 0.779, 0.857, 0.7682], ["O", 0.4054, 0.502, 0.5039], ["Ga", 0.6688, 0.6443, 0.922], ["Ga", 0.1624, 0.0228, 0.5374], ["Ga", 0.6009, 0.3015, 0.5342], ["O", 0.6421, 0.6292, 0.9758], ["Ga", 0.1315, 0.6713, 0.5265], ["Ga", 0.2179, 0.3004, 0.7498], ["O", 0.0716, 0.14, 0.5589], ["Ga", 0.4589, 0.8291, 0.9005], ["O", 0.7879, 0.8588, 0.6717], ["O", 0.1271, 0.7141, 0.6281], ["Ga", 0.1433, 0.0376, 0.84], ["Ga", 0.002, 0.1865, 0.5099], ["O", 0.9526, 0.2781, 0.6645], ["O", 0.4324, 0.9697, 0.771], ["Ga", 0.695, 0.9738, 0.6647], ["Ga", 0.2348, 0.7231, 0.7361], ["Ga", 0.8669, 0.8999, 0.9212], ["Ga", 0.8808, 0.6053, 0.866], ["O", 0.1775, 0.0139, 0.7357], ["O", 0.657, 0.7782, 0.5808], ["O", 0.5746, 0.1585, 0.7347], ["O", 0.939, 0.2815, 0.8279], ["Ga", 0.4243, 0.1055, 0.9183], ["Ga", 0.7732, 0.671, 0.5606], ["O", 0.0168, 0.4087, 0.5789], ["O", 0.473, 0.7305, 0.5369], ["Ga", 0.5383, 0.269, 0.8549], ["Ga", 0.5059, 0.5016, 0.7689], ["O", 0.4155, 0.1095, 0.5931], ["O", 0.8159, 0.1845, 0.7687], ["Ga", 0.7777, 0.716, 0.6884], ["O", 0.6617, 0.5604, 0.5894], ["Ga", 0.2889, 0.5498, 0.602], ["O", 0.4338, 0.8521, 0.6139], ["O", 0.7732, 0.9874, 0.5455], ["Ga", 0.5645, 0.1478, 0.6065], ["O", 0.4405, 0.5829, 0.595], ["O", 0.8813, 0.863, 0.9744], ["Ga", 0.7292, 0.1934, 0.7255], ["Ga", 0.4301, 0.1024, 0.5357], ["Ga", 0.0309, 0.4031, 0.8421], ["O", 0.48, 0.3655, 0.7913], ["Ga", 0.0953, 0.8436, 0.6026], ["O", 0.6659, 0.3478, 0.8417], ["O", 0.6066, 0.7841, 0.9016], ["O", 0.2885, 0.0403, 0.8201], ["O", 0.3484, 0.7525, 0.7028], ["O", 0.1123, 0.8896, 0.8265], ["O", 0.0866, 0.5351, 0.5076], ["O", 0.8257, 0.8816, 0.8708], ["Ga", 0.5542, 0.0012, 0.7399], ["Ga", 0.6632, 0.4561, 0.6975], ["O", 0.6318, 0.0077, 0.6162], ["Ga", 0.4361, 0.595, 0.6819], ["O", 0.7495, 0.5708, 0.6752], ["Ga", 0.4258, 0.9529, 0.8318], ["Ga", 0.938, 0.8746, 0.5359], ["Ga", 0.7054, 0.1556, 0.9234], ["O", 0.8746, 0.6387, 0.606], ["O", 0.4188, 0.8839, 0.4621], ["Ga", 0.1123, 0.0038, 0.9331], ["O", 0.7509, 0.1236, 0.8519], ["Ga", 0.9608, 0.1927, 0.7823], ["Ga", 0.5042, 0.8482, 0.5048], ["O", 0.0475, 0.7685, 0.5537], ["O", 0.2373, 0.3254, 0.508], ["O", 0.6581, 0.6111, 0.4708], ["O", 0.0633, 0.9061, 0.6633], ["O", 0.1251, 0.1049, 0.9741], ["O", 0.2608, 0.4461, 0.937], ["Ga", 0.4798, 0.2315, 0.7693], ["Ga", 0.702, 0.6307, 0.7845], ["Ga", 0.0008, 0.0874, 0.6067], ["Ga", 0.5428, 0.4701, 0.6076], ["O", 0.8568, 0.1406, 0.5046], ["Ga", 0.6884, 0.8384, 0.8583], ["O", 0.8371, 0.4002, 0.4607], ["Ga", 0.177, 0.9947, 0.68], ["O", 0.8221, 0.5344, 0.5322], ["Ga", 0.3464, 0.9767, 0.609], ["O", 0.3111, 0.2173, 0.9175], ["Ga", 0.9995, 0.647, 0.6399], ["O", 0.0412, 0.0697, 0.7996], ["Ga", 0.1824, 0.4946, 0.6872], ["O", 0.4282, 0.0706, 0.9701], ["Ga", 0.2967, 0.4009, 0.8407], ["O", 0.2688, 0.5491, 0.8416], ["O", 0.5839, 0.9443, 0.8396], ["O", 0.9764, 0.9407, 0.5896], ["Ga", 0.179, 0.5485, 0.7886], ["O", 0.7786, 0.5559, 0.8269], ["O", 0.556, 0.9349, 0.6917], ["O", 0.5404, 0.472, 0.6631], ["O", 0.2296, 0.9179, 0.9507], ["O", 0.8631, 0.9148, 0.4679], ["O", 0.0931, 0.14, 0.4699], ["Ga", 0.7522, 0.004, 0.4887], ["O", 0.2417, 0.6968, 0.7906], ["O", 0.5579, 0.176, 0.8996], ["Ga", 0.7982, 0.2668, 0.8503], ["O", 0.6474, 0.8752, 0.487], ["O", 0.4189, 0.3597, 0.8702], ["Ga", 0.5149, 0.7225, 0.5973], ["O", 0.8732, 0.4083, 0.9761], ["O", 0.7925, 0.0309, 0.9353], ["O", 0.2992, 0.5419, 0.6562], ["O", 0.9351, 0.6993, 0.6867], ["O", 0.409, 0.7974, 0.8476], ["O", 0.765, 0.3089, 0.5473], ["O", 0.1521, 0.6785, 0.972], ["O", 0.5214, 0.7067, 0.6575], ["Ga", 0.658, 0.0632, 0.8173], ["O", 0.2586, 0.4203, 0.5737], ["O", 0.0387, 0.2902, 0.9357], ["O", 0.1265, 0.0984, 0.8888], ["O", 0.2487, 0.644, 0.5623], ["O", 0.1722, 0.5796, 0.7313], ["O", 0.073, 0.235, 0.7455], ["O", 0.4512, 0.2421, 0.5137], ["Ga", 0.2914, 0.7001, 0.8428], ["O", 0.1058, 0.1182, 0.6531], ["O", 0.6009, 0.5298, 0.8976], ["O", 0.509, 0.966, 0.5411], ["O", 0.7257, 0.7737, 0.8104], ["O", 0.5633, 0.5868, 0.8105], ["Ga", 0.9065, 0.3725, 0.9261], ["O", 0.7593, 0.1079, 0.6806], ["O", 0.9395, 0.4606, 0.8821], ["O", 0.7404, 0.3249, 0.6969], ["O", 0.052, 0.5057, 0.6561], ["O", 0.2536, 0.402, 0.7864], ["Ga", 0.2995, 0.0486, 0.7649], ["O", 0.6221, 0.3895, 0.4903], ["O", 0.8145, 0.661, 0.9102], ["O", 0.6519, 0.5084, 0.748], ["O", 0.4113, 0.9762, 0.8888], ["O", 0.1641, 0.3321, 0.8601], ["O", 0.4008, 0.7586, 0.9445], ["Ga", 0.0632, 0.7988, 0.8685], ["O", 0.9999, 0.3399, 0.5104], ["O", 0.8334, 0.7637, 0.5234], ["Ga", 0.7837, 0.152, 0.5552], ["Ga", 0.0616, 0.9247, 0.7742], ["O", 0.6227, 0.1559, 0.554], ["O", 0.9192, 0.8999, 0.7495], ["O", 0.4896, 0.3497, 0.9621], ["O", 0.8617, 0.1586, 0.6042], ["O", 0.6562, 0.103, 0.4637], ["O", 0.2904, 0.0735, 0.5136], ["Ga", 0.8876, 0.3991, 0.5467], ["O", 0.6876, 0.9849, 0.768], ["O", 0.0237, 0.8958, 0.9101], ["O", 0.2093, 0.9479, 0.5848], ["Ga", 0.4375, 0.8404, 0.6709], ["O", 0.9932, 0.6861, 0.8469], ["Ga", 0.7809, 0.2469, 0.6461], ["O", 0.193, 0.3407, 0.6963], ["Ga", 0.9785, 0.3926, 0.6308], ["Ga", 0.3818, 0.3608, 0.9272], ["Ga", 0.7739, 0.5334, 0.6238], ["O", 0.2068, 0.753, 0.8864], ["Ga", 0.1621, 0.2465, 0.907], ["O", 0.3341, 0.1952, 0.7523], ["Ga", 0.3591, 0.6382, 0.5229], ["O", 0.7999, 0.2736, 0.9061], ["O", 0.1073, 0.8103, 0.7391], ["Ga", 0.6459, 0.9289, 0.5685], ["O", 0.7387, 0.7274, 0.7407], ["O", 0.4101, 0.5418, 0.7313], ["Ga", 0.1315, 0.4073, 0.5374], ["O", 0.6644, 0.1511, 0.977], ["O", 0.8265, 0.3938, 0.6207], ["O", 0.5006, 0.3671, 0.571], ["O", 0.0516, 0.9517, 0.5084], ["O", 0.3211, 0.9735, 0.664], ["O", 0.6326, 0.2599, 0.6303]]}, "structure_after_r2scan": {"lattice_angstrom": [[12.012, 0.0, 0.0], [0.0, 12.012, 0.0], [0.0, 0.0, 33.61]], "sites_fractional": [["In", 0.0019, 0.9914, 0.4459], ["In", 0.2408, 0.2086, 0.462], ["In", 0.9934, 0.4615, 0.4521], ["In", 0.2806, 0.7826, 0.4373], ["In", 0.5281, 0.9939, 0.4319], ["In", 0.7386, 0.2495, 0.4423], ["In", 0.5092, 0.501, 0.4531], ["In", 0.7498, 0.7575, 0.4586], ["P", 0.1358, 0.3607, 0.4079], ["As", 0.375, 0.1295, 0.4058], ["P", 0.1274, 0.879, 0.4004], ["As", 0.3837, 0.6199, 0.4026], ["P", 0.616, 0.3781, 0.3999], ["As", 0.8792, 0.1266, 0.401], ["P", 0.6471, 0.8594, 0.3951], ["As", 0.8851, 0.6273, 0.4114], ["In", 0.0098, 0.2544, 0.3585], ["In", 0.2494, 0.007, 0.3571], ["In", 0.0012, 0.7451, 0.3589], ["In", 0.2415, 0.4956, 0.3602], ["In", 0.5014, 0.2513, 0.3567], ["In", 0.752, 0.0046, 0.3557], ["In", 0.5067, 0.7475, 0.3561], ["In", 0.7516, 0.5069, 0.3608], ["P", 0.125, 0.125, 0.3127], ["As", 0.375, 0.375, 0.3127], ["P", 0.125, 0.625, 0.3127], ["As", 0.375, 0.875, 0.3127], ["P", 0.625, 0.125, 0.3127], ["As", 0.875, 0.375, 0.3127], ["P", 0.625, 0.625, 0.3127], ["As", 0.875, 0.875, 0.3127], ["In", 0.004, 0.0, 0.268], ["In", 0.246, 0.25, 0.268], ["In", 0.004, 0.5, 0.268], ["In", 0.246, 0.75, 0.268], ["In", 0.504, 0.0, 0.268], ["In", 0.746, 0.25, 0.268], ["In", 0.504, 0.5, 0.268], ["In", 0.746, 0.75, 0.268], ["P", 0.125, 0.375, 0.2234], ["As", 0.375, 0.125, 0.2234], ["P", 0.125, 0.875, 0.2234], ["As", 0.375, 0.625, 0.2234], ["P", 0.625, 0.375, 0.2234], ["As", 0.875, 0.125, 0.2234], ["P", 0.625, 0.875, 0.2234], ["As", 0.875, 0.625, 0.2234], ["In", 0.004, 0.25, 0.1787], ["In", 0.246, 0.0, 0.1787], ["In", 0.004, 0.75, 0.1787], ["In", 0.246, 0.5, 0.1787], ["In", 0.504, 0.25, 0.1787], ["In", 0.746, 0.0, 0.1787], ["In", 0.504, 0.75, 0.1787], ["In", 0.746, 0.5, 0.1787], ["P", 0.125, 0.125, 0.134], ["As", 0.375, 0.375, 0.134], ["P", 0.125, 0.625, 0.134], ["As", 0.375, 0.875, 0.134], ["P", 0.625, 0.125, 0.134], ["As", 0.875, 0.375, 0.134], ["P", 0.625, 0.625, 0.134], ["As", 0.875, 0.875, 0.134], ["In", 0.0065, 0.0001, 0.0891], ["In", 0.2354, 0.2626, 0.0906], ["In", 0.0004, 0.5022, 0.0884], ["In", 0.2455, 0.749, 0.0888], ["In", 0.5056, 0.997, 0.0897], ["In", 0.7463, 0.2513, 0.0882], ["In", 0.5055, 0.4965, 0.0885], ["In", 0.7432, 0.7519, 0.0875], ["P", 0.1196, 0.3798, 0.0403], ["As", 0.3711, 0.1337, 0.0537], ["P", 0.1341, 0.8825, 0.0451], ["As", 0.3613, 0.6105, 0.0424], ["P", 0.6198, 0.3687, 0.0446], ["As", 0.878, 0.1238, 0.0436], ["P", 0.6161, 0.8721, 0.0397], ["As", 0.8733, 0.6262, 0.0426], ["In", 0.0082, 0.242, 0.9972], ["In", 0.2621, 0.0187, 0.0012], ["In", 0.001, 0.7643, 0.0037], ["In", 0.2193, 0.5144, 0.9909], ["In", 0.5058, 0.2163, 0.0013], ["In", 0.7498, 0.998, 0.9994], ["In", 0.5002, 0.7233, 0.0001], ["In", 0.7416, 0.493, 0.0016], ["O", 0.5093, 0.1447, 0.8166], ["Ga", 0.2291, 0.7586, 0.9418], ["Ga", 0.6229, 0.4884, 0.849], ["Ga", 0.3581, 0.3674, 0.5348], ["Ga", 0.7305, 0.4897, 0.4883], ["O", 0.2401, 0.7064, 0.4908], ["O", 0.0311, 0.4782, 0.8003], ["Ga", 0.0619, 0.225, 0.689], ["Ga", 0.9664, 0.8296, 0.704], ["Ga", 0.7576, 0.8465, 0.7686], ["O", 0.3942, 0.4975, 0.5043], ["Ga", 0.6408, 0.6242, 0.9228], ["Ga", 0.1536, 0.0217, 0.5355], ["Ga", 0.5891, 0.2997, 0.5352], ["O", 0.6228, 0.6174, 0.977], ["Ga", 0.122, 0.6642, 0.5237], ["Ga", 0.202, 0.2905, 0.7502], ["O", 0.06, 0.134, 0.5587], ["Ga", 0.4422, 0.8172, 0.9011], ["O", 0.7669, 0.8507, 0.6753], ["O", 0.1094, 0.718, 0.6278], ["Ga", 0.1242, 0.0229, 0.8409], ["Ga", 0.9905, 0.1821, 0.5101], ["O", 0.9385, 0.2746, 0.6654], ["O", 0.4161, 0.9599, 0.7718], ["Ga", 0.6767, 0.9659, 0.6651], ["Ga", 0.2156, 0.7169, 0.737], ["Ga", 0.853, 0.8956, 0.9245], ["Ga", 0.8615, 0.586, 0.8698], ["O", 0.1636, 0.0041, 0.7352], ["O", 0.6434, 0.7743, 0.5817], ["O", 0.558, 0.1496, 0.7353], ["O", 0.9245, 0.2678, 0.8274], ["Ga", 0.4119, 0.0932, 0.9198], ["Ga", 0.7605, 0.6673, 0.5614], ["O", 0.0044, 0.4058, 0.5794], ["O", 0.4611, 0.7273, 0.5368], ["Ga", 0.5244, 0.2555, 0.8568], ["Ga", 0.4907, 0.4924, 0.7687], ["O", 0.4024, 0.1035, 0.5933], ["O", 0.8041, 0.1723, 0.7661], ["Ga", 0.761, 0.7055, 0.6897], ["O", 0.6468, 0.557, 0.5902], ["Ga", 0.2738, 0.5479, 0.6018], ["O", 0.4176, 0.8457, 0.6136], ["O", 0.758, 0.9855, 0.546], ["Ga", 0.5513, 0.1414, 0.6068], ["O", 0.4255, 0.5809, 0.5953], ["O", 0.8723, 0.8611, 0.9775], ["Ga", 0.712, 0.1844, 0.725], ["Ga", 0.4186, 0.1001, 0.5355], ["Ga", 0.0172, 0.3887, 0.8418], ["O", 0.4678, 0.3565, 0.7909], ["Ga", 0.0832, 0.8356, 0.5959], ["O", 0.6518, 0.3342, 0.8436], ["O", 0.5883, 0.7673, 0.9019], ["O", 0.2689, 0.0217, 0.8205], ["O", 0.3299, 0.7463, 0.7037], ["O", 0.0853, 0.8761, 0.8285], ["O", 0.0761, 0.5278, 0.5067], ["O", 0.8102, 0.8436, 0.8774], ["Ga", 0.5352, 0.9925, 0.7398], ["Ga", 0.6472, 0.4476, 0.6975], ["O", 0.6175, 0.0008, 0.6162], ["Ga", 0.4195, 0.5895, 0.6823], ["O", 0.7323, 0.5624, 0.6751], ["Ga", 0.4088, 0.9401, 0.8327], ["Ga", 0.9257, 0.8697, 0.5307], ["Ga", 0.6879, 0.15, 0.9279], ["O", 0.8593, 0.6354, 0.6071], ["O", 0.4097, 0.8809, 0.4614], ["Ga", 0.1004, 0.9962, 0.9344], ["O", 0.7457, 0.1054, 0.8472], ["Ga", 0.9459, 0.1806, 0.7818], ["Ga", 0.4926, 0.8449, 0.5045], ["O", 0.0332, 0.7601, 0.5495], ["O", 0.2258, 0.3201, 0.5088], ["O", 0.649, 0.6088, 0.4706], ["O", 0.0336, 0.9098, 0.6657], ["O", 0.1137, 0.0981, 0.9748], ["O", 0.2522, 0.437, 0.9381], ["Ga", 0.4633, 0.2216, 0.7703], ["Ga", 0.686, 0.6206, 0.7862], ["Ga", 0.9887, 0.079, 0.6059], ["Ga", 0.5273, 0.4681, 0.608], ["O", 0.8456, 0.1365, 0.5051], ["Ga", 0.6713, 0.8262, 0.8601], ["O", 0.8282, 0.3988, 0.4615], ["Ga", 0.1571, 0.9864, 0.6799], ["O", 0.8097, 0.5299, 0.5337], ["Ga", 0.3318, 0.9709, 0.6082], ["O", 0.2992, 0.2061, 0.9188], ["Ga", 0.9846, 0.6462, 0.6406], ["O", 0.0268, 0.0579, 0.7993], ["Ga", 0.1673, 0.4882, 0.6874], ["O", 0.4178, 0.058, 0.9712], ["Ga", 0.2825, 0.3906, 0.8409], ["O", 0.2538, 0.5388, 0.8415], ["O", 0.5684, 0.9317, 0.8403], ["O", 0.9646, 0.934, 0.5866], ["Ga", 0.1642, 0.5383, 0.7888], ["O", 0.7588, 0.5456, 0.8291], ["O", 0.5352, 0.9298, 0.691], ["O", 0.5235, 0.4665, 0.6635], ["O", 0.2166, 0.9093, 0.9511], ["O", 0.8577, 0.9104, 0.472], ["O", 0.0831, 0.1377, 0.4703], ["Ga", 0.7414, 0.001, 0.4894], ["O", 0.2221, 0.6889, 0.7914], ["O", 0.5473, 0.1594, 0.8999], ["Ga", 0.7846, 0.25, 0.8507], ["O", 0.6362, 0.8732, 0.4874], ["O", 0.4035, 0.3451, 0.8698], ["Ga", 0.501, 0.7192, 0.5972], ["O", 0.8643, 0.3877, 0.9772], ["O", 0.7688, 0.0197, 0.9359], ["O", 0.2829, 0.5383, 0.6562], ["O", 0.9182, 0.6931, 0.6875], ["O", 0.391, 0.7861, 0.8482], ["O", 0.7535, 0.3042, 0.5481], ["O", 0.1393, 0.6709, 0.9729], ["O", 0.5035, 0.7019, 0.6582], ["Ga", 0.6392, 0.0509, 0.8172], ["O", 0.2456, 0.4182, 0.5738], ["O", 0.0277, 0.2792, 0.9353], ["O", 0.1138, 0.0875, 0.889], ["O", 0.2353, 0.6426, 0.5619], ["O", 0.1562, 0.572, 0.7318], ["O", 0.0586, 0.2245, 0.7451], ["O", 0.4415, 0.2402, 0.5142], ["Ga", 0.272, 0.6903, 0.8437], ["O", 0.0938, 0.1137, 0.6518], ["O", 0.5636, 0.5196, 0.8959], ["O", 0.4963, 0.9625, 0.5409], ["O", 0.7092, 0.7647, 0.8116], ["O", 0.5467, 0.5765, 0.8105], ["Ga", 0.8938, 0.3575, 0.9262], ["O", 0.7429, 0.0991, 0.6804], ["O", 0.9244, 0.4414, 0.8816], ["O", 0.7244, 0.3166, 0.697], ["O", 0.0391, 0.5038, 0.6555], ["O", 0.2408, 0.3924, 0.7863], ["Ga", 0.282, 0.0371, 0.7657], ["O", 0.6114, 0.3904, 0.4922], ["O", 0.7894, 0.6082, 0.9163], ["O", 0.6365, 0.4988, 0.7481], ["O", 0.3978, 0.9652, 0.8893], ["O", 0.1512, 0.3198, 0.86], ["O", 0.3859, 0.7477, 0.9453], ["Ga", 0.0424, 0.786, 0.8716], ["O", 0.988, 0.3346, 0.5111], ["O", 0.8172, 0.7586, 0.5237], ["Ga", 0.7712, 0.1478, 0.5557], ["Ga", 0.0404, 0.9112, 0.776], ["O", 0.6095, 0.153, 0.5546], ["O", 0.8983, 0.8897, 0.7516], ["O", 0.4871, 0.333, 0.9583], ["O", 0.8504, 0.1522, 0.6046], ["O", 0.649, 0.0994, 0.4631], ["O", 0.2811, 0.073, 0.5126], ["Ga", 0.8762, 0.3943, 0.5466], ["O", 0.667, 0.9734, 0.7677], ["O", 0.0078, 0.8904, 0.9115], ["O", 0.1983, 0.9405, 0.582], ["Ga", 0.4168, 0.8341, 0.6707], ["O", 0.9769, 0.6662, 0.8533], ["Ga", 0.7687, 0.2397, 0.6462], ["O", 0.1776, 0.3345, 0.6969], ["Ga", 0.9653, 0.388, 0.6311], ["Ga", 0.371, 0.351, 0.9275], ["Ga", 0.7602, 0.5271, 0.6238], ["O", 0.1893, 0.7433, 0.8875], ["Ga", 0.1511, 0.2345, 0.9072], ["O", 0.3175, 0.1848, 0.7543], ["Ga", 0.3483, 0.6339, 0.5228], ["O", 0.7863, 0.2573, 0.9065], ["O", 0.0869, 0.8022, 0.7396], ["Ga", 0.6323, 0.9241, 0.5682], ["O", 0.7216, 0.7149, 0.742], ["O", 0.3946, 0.5362, 0.7317], ["Ga", 0.119, 0.4012, 0.5377], ["O", 0.6538, 0.1468, 0.981], ["O", 0.8137, 0.3882, 0.6213], ["O", 0.4875, 0.3642, 0.5718], ["O", 0.0479, 0.945, 0.5069], ["O", 0.3005, 0.9629, 0.6627], ["O", 0.6206, 0.2527, 0.6306]]}, "definitions": "The barrier for holes is the channel's valence edge less the insulator's, and that for electrons is the insulator's conduction edge less the channel's. By our own rule, the glass's valence edge passes over one filled level for every 20 anions, which in oxides usually puts it 0.2 to 0.7 eV under the highest, and with nitrogen can put it further. Its conduction edge passes over up to as many empty levels that are spread over fewer than ten atoms.", "run_times": ["r²SCAN and HSE06 on the channel's crystal in our DFT code (8 atoms): 118 s on 16 vCPUs (AMD EPYC).", "melt, quench and vibrations of the glass with PET-MAD, 6 runs (125 atoms): 2,142 to 2,286 s each on 4 vCPUs (AMD EPYC).", "r²SCAN relaxation of the glass in our DFT code, 6 runs (125 atoms): 135 to 645 s each on 16 vCPUs (AMD EPYC, Intel Xeon).", "levels of the glass in our DFT code, once with HSE06 and twice with dielectric-dependent PBE0, 6 runs (125 atoms): 434 to 827 s each on 16 vCPUs (AMD EPYC).", "melt and quench of the insulator on the channel with PET-MAD, 10 runs (275 atoms): 1,124 to 2,717 s each on 16 vCPUs (AMD EPYC, Intel Xeon).", "r²SCAN relaxation of the stack in our DFT code, 10 runs (275 atoms): 237 to 528 s each on 16 vCPUs (AMD EPYC, Intel Xeon)."]}